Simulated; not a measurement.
{"material": "amorphous Si₇₆H₂₄ at 2.240 g/cm³", "nominal_atomic_percent": {"H": 24.0, "Si": 76.0}, "how_its_cells_were_made": "Learned potentials (NEPs) cooled 6 melts of about 118 atoms (starting temperature 1800 to 2100 K) at 4.1 to 70 K/ps, at the stated density. Of several coolings of each, the amorphous one of lowest energy was annealed by the learned potential PET-MAD. The amorphous ones were 6 from NEP89. VASP, in r²SCAN+rVV10 without spin, then relaxed each glass's atoms at 0 K. Springs hindered gas molecules from forming while it was hot. The density is an input. So fast a quench leaves far more dangling bonds than a real film has, and the composition may really crystallise or unmix.", "cell": "Number 2 of 6. One cell's values scatter about the glass's.", "atoms_in_the_cell": {"H": 28, "Si": 89}, "structure": {"method": "A learned potential's quench, last relaxed in r²SCAN+rVV10 by our DFT code.", "cubic_cell_side_angstrom": 12.329, "positions_angstrom": {"H": [[4.11, 1.87, 11.32], [3.63, 4.46, 8.1], [6.55, 1.63, 9.98], [6.21, 8.97, 7.54], [7.61, 9.82, 8.9], [8.79, 11.35, 11.01], [6.97, 3.58, 11.0], [6.03, 8.56, 10.0], [6.06, 6.98, 11.09], [8.82, 0.22, 1.25], [2.74, 2.41, 9.39], [0.63, 4.93, 11.04], [4.5, 3.26, 0.3], [6.52, 10.9, 11.24], [9.26, 1.88, 11.87], [4.24, 5.64, 10.07], [9.48, 0.44, 9.83], [2.12, 3.16, 0.45], [8.43, 3.49, 9.57], [11.66, 0.06, 0.97], [7.3, 0.74, 11.91], [10.62, 2.6, 8.9], [10.56, 3.78, 10.59], [5.99, 8.61, 0.32], [10.78, 0.53, 7.93], [11.14, 1.61, 10.9], [2.71, 4.71, 11.94], [6.13, 4.81, 8.25]], "Si": [[1.46, 2.74, 6.64], [9.92, 10.75, 3.15], [1.34, 11.78, 7.68], [7.64, 12.24, 7.59], [9.95, 4.81, 11.47], [12.33, 7.6, 2.83], [3.41, 0.91, 3.65], [4.98, 3.65, 1.65], [8.06, 4.53, 3.46], [1.87, 10.53, 1.64], [4.26, 7.74, 2.9], [3.36, 10.2, 5.58], [4.72, 5.92, 1.55], [0.33, 7.82, 7.04], [2.36, 7.64, 11.52], [7.66, 4.44, 12.01], [1.29, 1.95, 0.61], [8.12, 7.64, 1.09], [6.28, 11.0, 1.97], [10.95, 5.13, 5.39], [6.66, 2.51, 5.62], [4.17, 0.54, 11.98], [12.24, 9.32, 1.24], [9.72, 12.04, 8.56], [2.08, 7.82, 3.78], [11.83, 10.06, 10.29], [10.78, 6.9, 10.78], [12.14, 12.32, 5.88], [1.32, 2.78, 9.05], [11.77, 10.43, 4.61], [6.45, 6.4, 0.07], [5.98, 0.81, 8.88], [7.05, 1.47, 3.57], [8.57, 8.7, 9.15], [10.44, 6.98, 4.09], [4.59, 11.3, 8.98], [10.23, 1.39, 5.51], [8.95, 1.67, 0.99], [7.98, 9.5, 2.58], [1.75, 10.09, 3.94], [3.08, 11.3, 10.71], [9.36, 6.08, 2.29], [7.14, 11.41, 5.46], [9.88, 10.5, 11.53], [3.55, 3.23, 3.38], [6.53, 4.75, 5.17], [4.94, 1.72, 7.02], [8.5, 1.93, 6.89], [1.95, 6.64, 5.77], [1.9, 9.5, 7.37], [7.26, 3.14, 1.76], [4.99, 8.55, 4.96], [10.91, 9.13, 6.31], [0.34, 2.0, 2.73], [1.08, 5.04, 9.61], [1.33, 4.0, 3.3], [10.58, 2.71, 2.27], [10.93, 4.71, 1.18], [2.6, 5.85, 0.56], [10.48, 9.86, 8.47], [8.34, 6.94, 7.59], [0.95, 11.83, 9.98], [0.85, 4.63, 5.48], [9.92, 3.37, 4.33], [5.41, 9.16, 8.79], [5.48, 12.12, 3.86], [6.32, 5.86, 7.2], [0.15, 8.22, 11.56], [6.3, 12.01, 12.21], [3.19, 9.62, 12.27], [10.83, 11.15, 1.14], [11.75, 6.42, 8.7], [9.09, 8.36, 11.39], [8.84, 0.13, 4.21], [3.48, 8.06, 8.27], [0.29, 1.55, 10.82], [4.26, 4.76, 4.99], [3.0, 6.38, 9.73], [3.61, 3.58, 6.89], [3.61, 12.07, 6.97], [2.74, 0.37, 1.45], [7.22, 9.19, 4.77], [4.99, 9.25, 1.24], [4.29, 6.89, 6.42], [1.37, 1.19, 4.76], [9.0, 8.02, 5.64], [9.39, 3.32, 8.46], [0.64, 5.62, 1.79], [10.06, 5.35, 7.55]]}}, "density": {"method": "It's an input.", "g_per_cm3": 2.24}, "pressure": {"method": "The static pressure at that density, in r²SCAN+rVV10 by our DFT code.", "known_error": "It was within 1.5 GPa of VASP's in 19 films. It depends on the quench, and isn't a prediction of a deposited film's stress.", "gpa": 5.1}, "thermal_conductivity": {"method": "Calculated by the harmonic theory of Allen and Feldman, in r²SCAN+rVV10 without spin, by our plane-wave PAW DFT code. That relaxed the cell's atoms again at its volume, to 0.003 eV/Å, and found its force constants by perturbation theory, at 500 eV and the k-point (¼, ¼, ¼). They were interpolated to 4×4×4 wavevectors. The long-ranged forces of the Born charges are left out in this cell, where the filled and empty levels at that k-point, which may be a defect's, lie within 0.5 eV, and the levels there are smeared by 0.05 eV. A mode's diffusivity sums its couplings to the others by the heat flux, and we gave that sum's delta function a Gaussian's standard deviation of 1.2 meV, which is four spacings of the lower half of the modes. The modes have Bose–Einstein statistics, and the structure is frozen at every temperature. Anharmonicity, the long free paths of sound waves, any electrons' heat and a film's interfaces are left out.", "known_error": "It failed its check, and can read far too low. For 17 films of silicon nitride, silicon and carbon at room temperature, it gave a median 0.7 of the measured value, and 0.4 to 1.0 for eight in ten. It told them apart no better than one constant does. Hydrogenated silicon came out at a third of the measured value, and a bulk diamond-like carbon at under a tenth. Three carbon films read 0.8 to 1.5 at room temperature, and 0.4 to 0.9 at 100 K.", "cautions": ["Some of these results are doubtful; see the notes after them."], "at_300_k_w_per_m_k": 0.576, "along_x_y_and_z_at_300_k_w_per_m_k": [0.651, 0.534, 0.543], "by_temperature_w_per_m_k": {"100 K": 0.356, "150 K": 0.456, "200 K": 0.515, "250 K": 0.552, "300 K": 0.576, "400 K": 0.603, "500 K": 0.617, "600 K": 0.625}, "notes_on_the_results": {"cautions": ["In this cell, halving or doubling the Gaussian changes the value at 100 K by 11%."]}}, "run_times": ["r²SCAN+rVV10 relaxation, perturbation theory and Allen–Feldman sums in our DFT code (117 atoms): 1,517 s on 16 vCPUs (AMD EPYC)."]}